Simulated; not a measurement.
{"formula": "Ba7Zr(BO3)6", "space_group": "R-3", "property": "point defect", "of": {"defect": "O vacancy", "site": ["O", "18f", 0.0443, 0.8656, 0.1677]}, "method": {"name": "DD-RSH-CAM supercell at one k-point, with the atoms held where r²SCAN left them after a search in PBEsol, and corrected for its size, with a higher spin's energy counted from its closed shell's by a second code", "program": "VASP 6.6.1, with our DFT code for the band gap and the permittivities, our DFT code for the energy of a higher spin against its closed shell, and pydefect 0.10.1 for the correction", "known_error": "Seven anion vacancies' levels were 0.2 eV from measured ones on average. None of those checks against measurement had a state whose energy was counted from its closed shell's by a second code, as one is here."}, "notes": ["The remaining notes are on the crystal's structure and ground state.", "The gap in r²SCAN is typically 20 to 30% too narrow, by our tests."], "caution": "Some of these results are doubtful; see the notes after them.", "structure": {"cell": {"a": 13.146, "c": 9.697}, "sites": [["Ba", "3a", 0, 0, 0], ["Ba", "18f", 0.0396, 0.4667, 0.309], ["Zr", "3b", 0, 0, 0.5], ["B", "18f", 0.0583, 0.1952, 0.248], ["O", "18f", -0.0032, 0.7459, 0.7961], ["O", "18f", 0.0382, 0.1495, 0.3839], ["O", "18f", 0.0443, 0.8656, 0.1677]], "relaxed_in": "r²SCAN", "starting_structure": "a guess, made by putting other elements into another crystal's structure, and relaxing or resizing it with learned potentials"}, "values": {"host_band_gap_eV": 7.83, "stable_charges": [2, 1, 0, -1, -2], "transition_levels": [{"charges": "+2/+1", "above_valence_band_eV": 4.39, "below_conduction_band_eV": 3.44}, {"charges": "+1/0", "above_valence_band_eV": 4.88, "below_conduction_band_eV": 2.95}, {"charges": "0/-1", "above_valence_band_eV": 6.84, "below_conduction_band_eV": 0.99}, {"charges": "-1/-2", "above_valence_band_eV": 6.99, "below_conduction_band_eV": 0.83}]}, "ground_state": {"method": "r²SCAN", "program": "our DFT code", "energy_above_hull_meV_per_atom": 0, "magnetic_order": "none"}, "notes_on_the_results": {"notes": ["Charges from +2 to −2 were calculated, in a supercell of 64 atoms whose images lie 10.0 Å apart. There, at one mean-value k-point, away from Γ, VASP relaxed eleven defect structures with PBEsol, and then, with r²SCAN, the best at each charge that the defect held. A relaxation stops, often at its first step in the second functional, once it is predicted to gain under 4 meV more in the first or 8 meV in the second, and that gain is counted. One that runs out of steps may have up to 50 meV left. The size correction (after Kumagai and Oba) uses a static permittivity of 12.1 to 12.5 by axis. Of three sites it is on the one that is lowest at a charge of +2, by 0.05 and 0.50 eV in PBEsol. Its other charges were started only there, and on another site its levels may differ.", "VASP then ran DD-RSH-CAM on five of the defect's structures and on the perfect cell, with the atoms held. Those are the states that were stable in r²SCAN or might become so, and the hybrid hasn't tested any other charge. The valence-band top is the perfect cell's highest level, moved by r²SCAN's step from its k-point to the true top, and the gap of 7.8 eV is DD-RSH-CAM's by our DFT code. DD-RSH-CAM's share of exact exchange falls from 100% at short range to 32% at long range, which is the inverse of the crystal's electronic permittivity, and is half way between at 0.3 Å. Where a band edge is made of d levels whose shell isn't full, DD-RSH-CAM's gap can be far too wide: by 1 to 3 eV in the monoxides from MnO to NiO (Liu et al., 2020, J. Phys.: Condens. Matter 32, 015502). In our tests it is 0.7 eV too wide in TiO₂, whose shell is empty, and in LiCoO₂, whose cobalt has no moment, it is 6.5 eV where HSE06 gives 4.2.", "As the Fermi level rises through the gap, the defect's charge goes from +2 to +1, then 0, then −1, then −2. (+2/+1) lies 4.39 eV above the valence-band top and 3.44 eV below the conduction-band bottom. (+1/0) lies 4.88 eV above the valence-band top and 2.95 eV below the conduction-band bottom. (0/−1) lies 6.84 eV above the valence-band top and 0.99 eV below the conduction-band bottom. (−1/−2) lies 6.99 eV above the valence-band top and 0.83 eV below the conduction-band bottom.", "Counting from the valence-band top, the study from r²SCAN's energies, in HSE06's gap of 5.7 eV, has (+2/+1) at 2.84 eV; (+1/0) at 3.45 eV; (0/−1) at 5.22 eV; (−1/−2) at 5.58 eV. That puts (+2/+1) 2.90 eV, (+1/0) 2.29 eV, (0/−1) 0.52 eV and (−1/−2) 0.16 eV below HSE06's conduction-band bottom.", "At a charge of +2, its nearest B (at first 1.37 Å away) moves about 0.4 Å outwards. At a charge of +1, with one unpaired electron and 65% of the atoms' spin on one B and one O, its nearest B (at first 1.37 Å away) moves about 0.05 Å outwards. At a charge of 0, its nearest B (at first 1.37 Å away) moves about 0.1 Å inwards. At a charge of −1, with one unpaired electron and 68% of the atoms' spin on four Ba, one Zr and one O, its nearest B (at first 1.37 Å away) moves about 0.15 Å outwards. At a charge of −2, with two unpaired electrons and 36% of the atoms' spin on one Zr, its nearest B (at first 1.37 Å away) moves about 0.35 Å outwards.", "Where a closed shell's last filled and first empty orbitals lay close in energy and were at least partly localised, our DFT code relaxed it in r²SCAN both without spin and as a triplet. For the charge of −2, where they lay 0.53 eV apart, the triplet was then relaxed in VASP too, and there it lies 0.02 eV higher than the closed shell. So the spin at −2 is unsure in r²SCAN. Our DFT code then ran DD-RSH-CAM on both spins, each held at its own structure in r²SCAN. The higher spin's energy is VASP's for the closed shell plus our DFT code's difference, and its atoms' spins are our DFT code's, by Hirshfeld's partition. In DD-RSH-CAM the triplet at −2 is 0.32 eV lower than the closed shell, and takes its place. No state with opposed spins and no net moment was sought.", "At a charge of −2, DD-RSH-CAM leaves a force of 1.1 eV/Å, net of any in the perfect cell, on an atom, so that state might gain up to some tenths of an eV by relaxing.", "Each charge's spin was chosen at a k-point that splits degenerate levels, and in PBEsol unless another came close there or a triplet was run as above, so a higher one may be the true one.", "The charge −1 is stable by only 0.08 eV, which is within this method's error, so it may not be stable at all. In the study in r²SCAN, the last electron at a charge of −1 and −2 is bound hardly more deeply, if at all, than one that traps itself in the perfect crystal, which gains 1.09 eV with its self-interaction avoided. So it may belong or pass to the host, and those charges may not be stable."]}, "run_times": {"this_property": ["Our DFT code, r²SCAN DFPT permittivity and Born charges with their ground state (32 atoms, 3×3×3 k-mesh, further k-points of its own for the field's response): 20 s on 16 vCPUs (AMD EPYC).", "Our DFT code, RPA@r²SCAN dielectric matrix at one q-point with its ground state (32 atoms, 1 k-point, 2,018 empty bands, 150 eV screening cutoff): 49 s on 16 vCPUs (AMD EPYC).", "Our DFT code, DD-RSH-CAM single point (32 atoms, 3×3×3 k-mesh): 2.2 min on 16 vCPUs (Intel Xeon).", "Our DFT code, DD-RSH-CAM's screened stand-in single point with band energies (32 atoms, 3×3×3 k-mesh, bands at 1 k-point): 3.4 min on 16 vCPUs (Intel Xeon).", "Our DFT code, r²SCAN single point (32 atoms, 3×3×3 k-mesh): 19 s on 4 vCPUs (Intel Xeon).", "Our DFT code, HSE06 single point with band energies (32 atoms, 3×3×3 k-mesh, bands at 1 k-point): 2.6 min on 16 vCPUs (AMD EPYC).", "Our DFT code, r²SCAN single point with band energies (32 atoms, 54 k-points, bands at 4 k-points): 10 s on 16 vCPUs (AMD EPYC).", "Our DFT code, r²SCAN DFPT Γ-point phonons, permittivity and Born charges with their ground state (32 atoms, 3×3×3 k-mesh, further k-points of its own for the field's response): 58 s on 16 vCPUs (AMD EPYC).", "pydefect, finite-size charge corrections, 21 runs: 2 to 5 s each on 4 vCPUs, summing to 60 s.", "Our DFT code, r²SCAN relaxation of a supercell's atoms, to compare its spins, 2 runs (63 atoms, 1 k-point): 2.7 min (2 steps) and 17 min (spin-polarised, 7 steps) on 4 vCPUs (Intel Xeon).", "Our DFT code, DD-RSH-CAM single point of a supercell, to compare its spins, 2 runs (63 atoms, 1 k-point): 3.2 min and 11 min (spin-polarised) on 4 vCPUs (Intel Xeon).", "Its runs, timed or not, include those on the perfect crystal, and the semilocal search for the defect's structures."]}}